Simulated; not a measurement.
{"film": "amorphous In–Ga oxide (In:Ga = 3:1)", "defect": "one added H", "series": "Added H atoms in amorphous In–Ga oxide (In:Ga = 3:1), from site to site", "method": "Plane-wave PAW DFT in our DFT code, at the one k-point (¼, ¼, ¼) and at the film's own fixed lattice. r²SCAN found the structures, with the middle of a smooth cutoff at 330 eV in the searches and then at 540 eV. HSE06, DD-PBE0 and HISS are single points at those structures, at 510 eV. DD-PBE0 has 1/ε∞ = 0.255 of exact exchange, by the film's calculated ε∞, and HISS is a double range-separated hybrid. An even number of electrons was relaxed without spin, and then tested for a lower magnetic state in r²SCAN, but in the hybrids only at saddles with a narrow gap. \"HSE06, relaxed\" is no single point, but has each structure converged again in HSE06. At each charge DFT relaxed starting structures about the site, and for a full shell that stayed there a learned potential proposed more. The lowest form at the site was taken, which needn't be the lowest in the cell. Where hops were searched, it then settled, step by step, into any lower minimum that it reaches with its electrons kept, either over less than 0.2 eV or, if that minimum is no hop away, by a way no higher than its lowest hop. Values are for the settled form unless they say otherwise. H was searched throughout one sphere, of radius 3.5 Å about an O, so its forms lie at different places. At +1 it's a hydroxyl. At −1 it was searched as H⁻ on metal, and separately as a hydroxyl beside two electrons that metals trap within 4.2 Å of the H, and a level takes the lower of those in each method unless it says otherwise. That second search mostly began by drawing two metals together as the O between them made way. It had no learned potential, hops or settling, so how fast its form arises is unknown, and charge 0 wasn't started from it. A hop moves an O or H by over 1.5 Å to another site, or changes what an H is bonded to. It keeps any trapped electrons at every minimum and saddle on its way, and in r²SCAN has a barrier back of at least 0.15 eV. Its barrier is r²SCAN's highest saddle over the start, with no zero-point energy or correction for images. Where it has several, those within 0.1 eV of that one were tested too, and some lower ones, as where its prefactor is large. Its rate adds the waiting time over any of them that lengthens the wait by a quarter or more in some method. An untested one may still be the slowest. A rate is along that one way, and counts no time in any minimum but the start. A hop's end may fall further. A single hop may be undone, so these aren't the activation energies of diffusion. Climbing-image nudged elastic bands (NEBs) ran towards the likeliest neighbouring minima. A saddle was sought at each hump, and any that converged was relaxed down both sides, until saddles, or NEBs with no hump, joined the two ends, or a few rounds had run. The lowest hops found are given, with each sort of end in turn. Rates are from harmonic transition-state theory with quantum modes and no thermal expansion, times Skodje and Truhlar's tunnelling factor for a parabolic barrier. A prefactor is one saddle's rate divided by exp(−barrier/kT), so it includes the zero-point energy, which the barrier leaves out. Every method's rate has r²SCAN's prefactor, in which any other mode within 15 cm⁻¹ of zero counts as 15. The modes are the whole cell's, at the lower cutoff. Structures and charges are r²SCAN's. In, Ga and Zn count as bonded to O within 2.65, 2.35 and 2.5 Å, and to H within 2.45, 2.2 and 2.25. A bond to O is broken or made if it passes that by 0.15 Å on both sides. Coordinates are in Å from the O, the vacant site, the H or the middle of two H.", "film's_making": "The film is modelled by 8 cubic, periodic and stoichiometric cells of 180 atoms, with no surface and no hydrogen of their own. A learned potential cooled each from a melt, at 10 K/ps from 1,900 to 700 K, at no pressure. r²SCAN relaxed the cells to zero pressure, though a cube keeps a shear stress of about 1 GPa, and aged them: it put a vacancy (neutral, and +2) or a proton at each O, or a hydride beside each metal atom, relaxed, undid that and relaxed again, and kept any form that was over 0.04 eV lower with no O–O or metal–metal bond. A wider search can still find lower ones. A sputtered or ALD film isn't made so, and its structure may differ.", "known_errors": "At 34 sites r²SCAN's search was repeated with twice the effort and another seed. Of their 50 lowest barriers, 37 stayed within 0.05 eV. The rest moved by a median of 24%, and three several-fold, mostly as the defect began in another form. At the full cutoff and with opposite finite differences, 12 hops' r²SCAN prefactors moved by 0.08 of a decade (root mean square; 20%), but the harmonic approximation itself wasn't tested. Converged again in cells eight times as large, in r²SCAN at the lower cutoff, 61 barriers moved by 0.10 eV (root mean square; 12% of their mean), and most where the defect rearranges the film widely. Nine more had saddles whose filled level lay over r²SCAN's conduction edge or within 0.3 eV of it, and at least four of those ionised. Even with their electrons kept at the defect, the nine fell by 25% on average (17% in HSE06 at those structures), and two by over 75%. At the same structures, 31 r²SCAN barriers differed in VASP by 0.05 eV (root mean square; 6%). Against the RPA at the same structures, 36 barriers of defects with H were on average 12% lower in r²SCAN, and 7 to 8% in HSE06 and DD-PBE0, while HISS's scattered by 12%. For 24 of bare vacancies, the root mean square difference was 5% in HSE06 and DD-PBE0, 10% in r²SCAN and 14% in HISS. ", "lab_check": "We found no measurement of single hops in a film, or of H⁻'s, so only H⁺'s long-range diffusion was tested. For H⁺ in crystalline In₂O₃, HSE06's diffusivity at 450 °C was 6 times the measured one, within our bar of 30 times, but its activation energy was 44% (0.21 eV) too high, which misses our bar of 25%. In amorphous InGaZnO₄, HSE06's diffusivity (a geometric mean of eight cells) was off from four measured ones by a factor of 12 (from the logarithms' root mean square), within the bar of 30, being about 12 times too low at 100 °C and 19 times too high at 400. Its activation energy was 54% (0.44 eV) over the slope through those four, which misses the bar of 25%, and the other methods' were 46 to 68% over. The search was widened after the first comparison, in which HSE06 had a factor of 14 and 61%. The four are from one study, by way of a later paper's figure, of films rich in H whose ratio we took to be 1:1:1, and don't lie on one line: deuterium's slope up to 200 °C is 0.89 eV, and H's from 300 °C is 1.29. In crystalline ZnO, where we set no bar as measured slopes disagree, HSE06's diffusivity at 300 °C was about 85 times two measured ones, which traps may lower. Models of films' anneals and transistors' drift that were built on like calculations have missed their tests against measurements.", "cell": {"atoms": "In54 Ga18 O108", "side_Å": 13.26, "film's_density_g/cm³": 6.51}, "site": "cell 4, site 145, an O that was chosen at random, apart from its cell's others", "charges": [{"charge": "+1", "start": {"hydrogen_is": "a hydroxyl", "hydrogen": [{"nearest_O_Å": 0.97, "next_O_Å": 2.4, "between_those_O_Å": 3.28, "nearest_O's_metals": "In at 2.08 Å (5 O), In at 2.19 Å (6 O)", "Bader_charge_e": 0.58}]}, "search": "30 relaxations at neighbouring places, 38 NEBs and 42 saddles", "hops": [{"hop": "the proton moves to another O", "saddles_on_the_way": 4, "at_the_highest": "H turns on its O", "H_moves_Å": [2.99], "film's_change": {"furthest_move": "O by 1.02 Å", "move_over_0.5_Å": "7 O, 3 In and 1 Ga", "bonds_broken": "4 In–O", "bonds_made": "6 In–O and 1 Ga–O"}, "saddle": {"its_unstable_mode_moves_most": "H", "hydrogen": [{"nearest_O_Å": 0.973, "next_O_Å": 2.02, "between_those_O_Å": 2.78, "nearest_O's_metals": "In at 2.08 Å (5 O), In at 2.13 Å (6 O)", "Bader_charge_e": 0.59}], "atoms_within_3.5_Å_of_the_moving_H_xyz": "H 0.00 0.00 0.00; O -0.83 0.35 -0.38; O 0.95 -1.77 -0.10; O 1.31 1.08 1.18; In -0.44 -0.08 -2.38; In -2.24 -0.82 0.70; In 2.47 -0.22 -0.16; Ga -0.34 1.30 2.12; O 1.68 0.46 -2.08; O -0.97 -1.73 2.24; O -2.10 0.83 2.04; In 0.45 -3.12 1.50", "imaginary_wavenumber_cm⁻¹": 324}, "end": {"hydrogen_is": "a hydroxyl", "hydrogen": [{"nearest_O_Å": 1.012, "next_O_Å": 1.57, "between_those_O_Å": 2.57, "nearest_O's_metals": "In at 2.23 Å (6 O), In at 2.26 Å (5 O), In at 2.30 Å (6 O)", "Bader_charge_e": 0.61}]}, "end_over_the_start_eV": {"r²SCAN": 0.2, "HSE06": 0.22, "DD-PBE0": 0.23, "HISS": 0.3, "HSE06, relaxed": 0.21}, "barrier_eV": {"r²SCAN": 0.45, "HSE06": 0.39, "DD-PBE0": 0.4, "HISS": 0.39, "HSE06, relaxed": 0.38}, "barrier's_range_across_methods": {"eV": 0.07, "percent_of_their_mean": 18}, "zero-point_change_eV": 0.0, "other_saddles_that_slow_it": [{"over_r²SCAN's_highest_eV": {"r²SCAN": -0.1, "HSE06": -0.04, "DD-PBE0": -0.04, "HISS": 0.0}, "imaginary_wavenumber_cm⁻¹": 153, "zero-point_change_eV": -0.03, "prefactor_THz": {"100 °C": 8.3, "250 °C": 7.4, "400 °C": 7.0}}, {"over_r²SCAN's_highest_eV": {"r²SCAN": -0.12, "HSE06": -0.04, "DD-PBE0": -0.04, "HISS": 0.02}, "imaginary_wavenumber_cm⁻¹": 55, "zero-point_change_eV": -0.02, "prefactor_THz": {"100 °C": 4.0, "250 °C": 3.8, "400 °C": 3.7}}], "rates": {"100 °C": {"prefactor_THz": 10.0, "log10_of_the_rate_per_second": {"r²SCAN": 6.9, "HSE06": 7.4, "DD-PBE0": 7.3, "HISS": 6.9, "HSE06, relaxed": 7.6}, "range_in_decades": 0.7, "H's_rate_over_D's": 1.3}, "250 °C": {"prefactor_THz": 11.0, "log10_of_the_rate_per_second": {"r²SCAN": 8.6, "HSE06": 8.8, "DD-PBE0": 8.7, "HISS": 8.5, "HSE06, relaxed": 8.9}, "range_in_decades": 0.5, "H's_rate_over_D's": 1.2}, "400 °C": {"prefactor_THz": 11.0, "log10_of_the_rate_per_second": {"r²SCAN": 9.4, "HSE06": 9.6, "DD-PBE0": 9.5, "HISS": 9.3, "HSE06, relaxed": 9.7}, "range_in_decades": 0.4, "H's_rate_over_D's": 1.2}}, "notes": ["Its rates, and H's over D's (in r²SCAN), count the other saddles given too, while the barrier and the prefactor beside them are those of r²SCAN's highest alone. A height over it is from single points at both saddles, as the search left them, with spin tested only at a narrow gap. Relaxed HSE06 takes HSE06's."]}, {"hop": "the proton moves to another O", "saddles_on_the_way": 1, "H_moves_Å": [1.18], "film's_change": {"furthest_move": "O by 0.97 Å", "move_over_0.5_Å": "4 O and 1 Ga", "bonds_broken": "3 In–O", "bonds_made": "3 In–O and 1 Ga–O"}, "saddle": {"its_unstable_mode_moves_most": "H", "hydrogen": [{"nearest_O_Å": 1.166, "next_O_Å": 1.34, "between_those_O_Å": 2.49, "nearest_O's_metals": "In at 2.19 Å (6 O), In at 2.21 Å (6 O), In at 2.35 Å (6 O)", "Bader_charge_e": 0.61}], "atoms_within_3.5_Å_of_the_moving_H_xyz": "H 0.00 0.00 0.00; O -0.45 0.95 -0.51; O 0.44 -1.22 0.33; In -2.21 -0.20 -1.11; In 1.12 1.45 -1.99; In 0.88 -2.10 -1.46; O 0.70 -0.53 -2.89; O -0.73 -1.08 2.73; In -0.83 -2.64 1.30; O 2.59 1.58 -0.44; O -2.60 -1.57 0.42; Ga 1.06 -0.64 2.84; O 1.26 1.16 2.59; O -1.35 -1.90 -2.07; In -1.68 2.62 0.60", "imaginary_wavenumber_cm⁻¹": 829}, "end": {"hydrogen_is": "a hydroxyl", "hydrogen": [{"nearest_O_Å": 0.981, "next_O_Å": 2.24, "between_those_O_Å": 3.0, "nearest_O's_metals": "In at 2.24 Å (6 O), In at 2.26 Å (6 O), In at 2.38 Å (6 O)", "Bader_charge_e": 0.62}]}, "end_over_the_start_eV": {"r²SCAN": 0.37, "HSE06": 0.55, "DD-PBE0": 0.56, "HISS": 0.76, "HSE06, relaxed": 0.55}, "barrier_eV": {"r²SCAN": 0.56, "HSE06": 0.64, "DD-PBE0": 0.65, "HISS": 0.78, "HSE06, relaxed": 0.62}, "barrier's_range_across_methods": {"eV": 0.22, "percent_of_their_mean": 33}, "zero-point_change_eV": -0.15, "rates": {"100 °C": {"prefactor_THz": 2700.0, "log10_of_the_rate_per_second": {"r²SCAN": 7.8, "HSE06": 6.8, "DD-PBE0": 6.7, "HISS": 4.9, "HSE06, relaxed": 7.1}, "range_in_decades": 2.9, "H's_rate_over_D's": 3.7}, "250 °C": {"prefactor_THz": 920.0, "log10_of_the_rate_per_second": {"r²SCAN": 9.5, "HSE06": 8.8, "DD-PBE0": 8.7, "HISS": 7.4, "HSE06, relaxed": 9.0}, "range_in_decades": 2.1, "H's_rate_over_D's": 2.7}, "400 °C": {"prefactor_THz": 510.0, "log10_of_the_rate_per_second": {"r²SCAN": 10.5, "HSE06": 9.9, "DD-PBE0": 9.9, "HISS": 8.9, "HSE06, relaxed": 10.1}, "range_in_decades": 1.6, "H's_rate_over_D's": 2.2}}, "notes": ["In HISS there is little or no barrier back, so the end wouldn't last."]}, {"hop": "the proton moves to another O", "saddles_on_the_way": 3, "H_moves_Å": [2.07], "film's_change": {"furthest_move": "O by 0.95 Å", "move_over_0.5_Å": "4 O, 1 In and 1 Ga", "bonds_broken": "3 In–O", "bonds_made": "3 In–O and 2 Ga–O"}, "saddle": {"its_unstable_mode_moves_most": "H", "hydrogen": [{"nearest_O_Å": 1.183, "next_O_Å": 1.24, "between_those_O_Å": 2.35, "nearest_O's_metals": "Ga at 1.89 Å (4 O), Ga at 1.97 Å (4 O), In at 2.31 Å (6 O)", "Bader_charge_e": 0.61}], "atoms_within_3.5_Å_of_the_moving_H_xyz": "H 0.00 0.00 0.00; O -0.33 -0.12 1.13; O 0.38 -0.45 -1.09; In -0.58 -2.11 -0.01; Ga 1.45 0.16 1.68; O -2.32 -0.88 -0.84; In -1.44 0.52 -2.15; Ga -1.80 0.80 2.06; O 1.57 1.96 1.44; O 3.08 -0.14 0.72; O -0.30 2.29 -2.24; O -1.73 2.49 1.32; In 1.16 -1.32 -2.82; O 0.57 -2.91 1.61", "imaginary_wavenumber_cm⁻¹": 874}, "end": {"hydrogen_is": "a hydroxyl", "hydrogen": [{"nearest_O_Å": 0.97, "next_O_Å": 2.07, "between_those_O_Å": 2.72, "nearest_O's_metals": "Ga at 2.02 Å (5 O), Ga at 2.05 Å (5 O), In at 2.37 Å (6 O)", "Bader_charge_e": 0.57}]}, "end_over_the_start_eV": {"r²SCAN": 0.48, "HSE06": 0.53, "DD-PBE0": 0.54, "HISS": 0.66, "HSE06, relaxed": 0.52}, "barrier_eV": {"r²SCAN": 0.93, "HSE06": 0.82, "DD-PBE0": 0.83, "HISS": 0.82, "HSE06, relaxed": 0.83}, "barrier's_range_across_methods": {"eV": 0.12, "percent_of_their_mean": 14}, "zero-point_change_eV": -0.09, "rates": {"100 °C": {"prefactor_THz": 200.0, "log10_of_the_rate_per_second": {"r²SCAN": 1.7, "HSE06": 3.2, "DD-PBE0": 3.0, "HISS": 3.3, "HSE06, relaxed": 3.1}, "range_in_decades": 1.6, "H's_rate_over_D's": 4.6}, "250 °C": {"prefactor_THz": 69.0, "log10_of_the_rate_per_second": {"r²SCAN": 4.9, "HSE06": 5.9, "DD-PBE0": 5.8, "HISS": 6.0, "HSE06, relaxed": 5.9}, "range_in_decades": 1.1, "H's_rate_over_D's": 3.0}, "400 °C": {"prefactor_THz": 39.0, "log10_of_the_rate_per_second": {"r²SCAN": 6.6, "HSE06": 7.4, "DD-PBE0": 7.4, "HISS": 7.5, "HSE06, relaxed": 7.4}, "range_in_decades": 0.9, "H's_rate_over_D's": 2.4}}}]}, {"charge": "−1", "start": {"hydrogen_is": "H on metal", "hydrogen": [{"nearest_O_Å": 2.292, "its_metals": "In at 1.82 Å (5 O), In at 1.91 Å (6 O)", "Bader_charge_e": -0.4}]}, "search": "43 relaxations at neighbouring places, 12 NEBs and 15 saddles", "ionising": "It can give electrons to the conduction band, as it becomes a hydroxyl. In r²SCAN the lowest such way found has its top 0.38 eV over the start. That is only an upper bound, and has no rate, since the band lies well over its true edge at this k-point. That way is lower than any hop that was found at this charge, so in r²SCAN it would probably ionise first.", "hops": [{"hop": "H moves among the metals", "saddles_on_the_way": 1, "H_moves_Å": [3.98], "film's_change": {"furthest_move": "O by 0.84 Å", "move_over_0.5_Å": "6 O and 2 In", "bonds_broken": "2 In–O and 1 Ga–O", "bonds_made": "2 In–O"}, "saddle": {"its_unstable_mode_moves_most": "H", "hydrogen": [{"nearest_O_Å": 2.344, "its_metals": "Ga at 1.85 Å (4 O), In at 2.17 Å (5 O)", "Bader_charge_e": -0.49}], "atoms_within_3.5_Å_of_the_moving_H_xyz": "H 0.00 0.00 0.00; Ga -1.57 -0.49 -0.85; In 0.03 2.16 -0.21; O -0.20 -1.52 -1.78; O 0.00 1.44 1.88; O -1.67 1.34 -1.12; Ga 1.10 -2.17 -0.59; O 2.17 0.04 -1.47; In 1.15 -0.35 2.37; O -2.40 -0.91 0.76; O 1.82 -1.71 0.98; Ga 0.80 0.06 -2.80; O 0.72 2.13 -2.46; O 2.99 0.76 1.62", "imaginary_wavenumber_cm⁻¹": 152}, "end": {"hydrogen_is": "H on metal", "hydrogen": [{"nearest_O_Å": 2.384, "its_metals": "Ga at 1.93 Å (4 O), In at 1.97 Å (6 O)", "Bader_charge_e": -0.48}]}, "end_over_the_start_eV": {"r²SCAN": 0.25, "HSE06": 0.31, "DD-PBE0": 0.31, "HISS": 0.32, "HSE06, relaxed": 0.31}, "barrier_eV": {"r²SCAN": 0.6, "HSE06": 0.71, "DD-PBE0": 0.72, "HISS": 0.84, "HSE06, relaxed": 0.71}, "barrier's_range_across_methods": {"eV": 0.23, "percent_of_their_mean": 33}, "zero-point_change_eV": -0.08, "rates": {"100 °C": {"prefactor_THz": 410.0, "log10_of_the_rate_per_second": {"r²SCAN": 6.5, "HSE06": 5.0, "DD-PBE0": 4.9, "HISS": 3.3, "HSE06, relaxed": 5.0}, "range_in_decades": 3.2, "H's_rate_over_D's": 1.5}, "250 °C": {"prefactor_THz": 270.0, "log10_of_the_rate_per_second": {"r²SCAN": 8.6, "HSE06": 7.6, "DD-PBE0": 7.5, "HISS": 6.4, "HSE06, relaxed": 7.6}, "range_in_decades": 2.3, "H's_rate_over_D's": 1.3}, "400 °C": {"prefactor_THz": 230.0, "log10_of_the_rate_per_second": {"r²SCAN": 9.8, "HSE06": 9.0, "DD-PBE0": 9.0, "HISS": 8.1, "HSE06, relaxed": 9.0}, "range_in_decades": 1.8, "H's_rate_over_D's": 1.2}}}], "notes": ["It also shifts to and from a neighbouring place, over less than 0.2 eV and with too low a barrier back to count as a hop."]}], "note_on_the_runs": "A run of rough relaxations has up to four, with the time of all and the steps of the longest.", "run_times": ["rough r²SCAN relaxations of a search, in our DFT code, 20 runs (181 atoms): 131 to 1,097 s each on 8 vCPUs (AMD EPYC, Intel Xeon).", "rough r²SCAN bands, with their saddles and descents, in our DFT code, 50 runs (181 atoms): 118 to 2,678 s each on 8 vCPUs (AMD EPYC, Intel Xeon).", "r²SCAN saddle search and single point, in our DFT code, 5 runs (181 atoms): 207 to 378 s each on 8 vCPUs (AMD EPYC).", "single points in HSE06, DD-PBE0, HISS, with the search for lower states, in our DFT code, 8 runs (181 atoms): 38 to 62 s each on one H200.", "HSE06 saddle search and single point, in our DFT code, 4 runs (181 atoms): 31 to 38 s each on one H200.", "r²SCAN relaxation and single point, in our DFT code, 4 runs (181 atoms): 180 to 304 s each on 8 vCPUs (AMD EPYC).", "HSE06 relaxation and single point, in our DFT code, 4 runs (181 atoms): 21 to 33 s each on one H200.", "the whole cell's rough r²SCAN force constants, by finite differences, in our DFT code, 3 runs (181 atoms): 232 to 283 s each on one H100.", "the whole cell's rough r²SCAN force constants, by finite differences, in our DFT code, 5 runs (181 atoms): 204 to 219 s each on one H200.", "single points in r²SCAN, HSE06, DD-PBE0, HISS, with the search for lower states, in our DFT code, 3 runs (181 atoms): 43 to 61 s each on one H100."]}